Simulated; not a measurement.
{"formula": "ZnGeAs2", "space_group": "I-42d", "property": "the elastic constants, and the bulk, shear and Young's moduli", "method": {"name": "small strains, starting from the crystal as relaxed in LDA", "program": "our DFT code", "run_in": "LDA", "as_run": ["Our DFT code strained the relaxed crystal, in LDA."], "in_general": "The cell is strained slightly along each independent direction, its atoms are relaxed, and the elastic constants are read from the stresses, in the ground state's own method and magnetic order. The moduli are Hill's means for a dense polycrystal at 0 K. They say how a perfect crystal gives at first, and nothing of when it yields or breaks. Our DFT code, VASP or ABINIT gives the forces and stresses, and our own scripts fit the constants to them. Outside our DFT code they also relax the atoms, and they correct VASP's stress for its cutoff."}, "notes": ["Our DFT code strained the relaxed crystal, in LDA."], "structure": {"cell": {"a": 5.596, "c": 11.085}, "sites": [["Zn", "4a", 0, 0, 0], ["Ge", "4b", 0, 0, 0.5], ["As", "8d", 0.2475, 0.25, 0.125]], "relaxed_in": "LDA", "starting_structure": "a measured one from the Crystallography Open Database"}, "values": {"bulk_modulus_in_GPa": 74, "shear_modulus_in_GPa": 43, "Young's_modulus_in_GPa": 108}, "notes_on_the_results": {"notes": ["Elastic constants in GPa (atoms relaxed under strains of about 1%, x along a and y in the plane of a and b): C₁₁ = 113, C₁₂ = 54.3, C₁₃ = 54.3, C₃₃ = 112, C₄₄ = 56.0, C₆₆ = 55.4.", "A polycrystal, by Hill's mean: bulk modulus 73.6 GPa, shear modulus 42.9 GPa, Young's modulus 108 GPa, Poisson's ratio 0.26."]}, "run_times": {"this_calculation": ["Our DFT code, LDA relaxation in a fixed cell for the elastic constants, 4 runs (8 atoms, 12×12×12 k-mesh, 5 steps): 64 s to 4.5 min each on 16 vCPUs (Intel Xeon), summing to 11 min."]}}